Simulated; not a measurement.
{"formula": "Mn4FeNi15", "space_group": "P4/mmm", "property": "Bader charges", "method": {"name": "r²SCAN, with Bader's analysis of the density", "program": "our DFT code", "known_error": "In our tests on over 100 crystals, our DFT code's and VASP's mean charges of an element differed by 0.01 e in the median, and by about 0.3 e at most, in perchlorates, where our DFT code's match a calculation with all the electrons."}, "notes": ["Sites are numbered by element in the order of the structure's list, and are given only where an element's atoms differ by 0.05 e or more.", "A Bader charge is not an oxidation state: in a salt it's usually smaller, and in an alloy it also counts how the atoms share the space.", "Our own script averages the atoms' charges, and gives any maximum of the density on a bond between two like atoms of a non-metal or metalloid to those atoms.", "Electrons between the atoms, as in an electride, count as an atom's unless the density has a maximum there.", "The remaining notes are on the crystal's structure and ground state.", "r²SCAN can give a metal moments that are too large, or that the real one lacks, and can choose the wrong order."], "structure": {"cell": {"a": 3.542, "c": 17.703}, "sites": [["Mn", "2g", 0, 0, 0.1992], ["Mn", "2g", 0, 0, 0.3996], ["Fe", "1a", 0, 0, 0], ["Ni", "1c", 0.5, 0.5, 0], ["Ni", "2e", 0, 0.5, 0.5], ["Ni", "2h", 0.5, 0.5, 0.1981], ["Ni", "2h", 0.5, 0.5, 0.3994], ["Ni", "4i", 0, 0.5, 0.0973], ["Ni", "4i", 0, 0.5, 0.299]], "relaxed_in": "r²SCAN", "starting_structure": "a calculated one from the Alexandria database"}, "values": {"mean_charges_e": {"Mn": 0.68, "Fe": 0.52, "Ni": -0.22}, "charges_of_unlike_sites_e": {"Ni1": -0.17, "Ni2": -0.23, "Ni3": -0.23, "Ni4": -0.23, "Ni5": -0.2, "Ni6": -0.23}, "mean_basin_volumes_Å3": {"Mn": 10.0, "Fe": 10.1, "Ni": 11.5}}, "ground_state": {"method": "r²SCAN", "program": "our DFT code", "energy_above_hull_meV_per_atom": 0, "magnetic_order": "ferromagnetic"}, "run_times": {"this_property": ["Our DFT code, r²SCAN single point with Bader charges (20 atoms, 1,014 k-points, spin-polarised): 1.8 min on 16 vCPUs (AMD EPYC)."]}}